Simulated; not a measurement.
{"formula": "Li2MnSn3O8", "space_group": "R-3m", "property": "relaxed structure and formation energy", "method": {"name": "r²SCAN+U (U = 1.7 eV on Mn)", "program": "dft", "known_error": "On oxides and halides with a U in our tests, it missed measured formation enthalpies by 0.03 eV per atom and volumes by 1% on average. Its competing phases and elements may have used any of our builds. Put on one zero, their energies agreed within 0.13 meV per atom in nine of ten, but about one magnetic run in fifty ended in another state."}, "notes": ["A learned potential took the relaxation's first steps, and DFT finished it. No distortion of lower symmetry was looked for, except any that an order of spins or orbitals brings, so the crystal may be unstable against one.", "The values with spin–orbit coupling rest on a further run, with no atom moved and the spins started along c. All the others leave it out.", "The hull is built from a list of measured and predicted phases of these elements, in the same method. Most of those were relaxed by a learned potential and then loosely by DFT, which in a few left the potential's cell as it was.", "The energies of the metals with a U, and of O₂, F₂ and Cl₂, each have a shift that is fitted to measured formation enthalpies.", "A label such as O1 counts that element's sites, in the structure's order.", "The formation energy is relative to bcc Li, Mn's fitted energy, grey Sn and O₂'s fitted energy.", "Our list of phases has no other structure of this formula, so none was compared.", "Its gap is called direct or indirect in the zone of the magnetic cell, which is twice as large as the crystal's primitive cell and folds its bands.", "In our tests on oxides of divalent Mn or Ni, the gap in r²SCAN with a U was mostly too narrow, by up to 1.8 eV.", "r²SCAN+U can choose the wrong magnetic order, or give one to a crystal that really has none."], "values": {"formation_energy_eV_per_atom": -2.017, "energy_above_hull_meV_per_atom": 28, "band_gap_eV": 1.23, "gap_is_direct": false, "least_direct_gap_eV": 1.25, "density_g_per_cm3": 5.3, "volume_Å3_per_atom": 12.38, "magnetic_order": "antiferromagnetic", "kind_of_order_is_decided_in_this_method": true, "net_moment_μB_per_formula_unit": 0.0, "formation_energy_with_spin_orbit_eV_per_atom": -2.012, "band_gap_with_spin_orbit_eV": 1.23, "dimensions_of_bonding": 3, "is_polar": false, "nearest_neighbours_Å": {"Li–O": 2.05, "Sn–O": 2.07, "Mn–O": 2.2}, "neighbours": {"Li": "4 O (3 at 2.05 and 1 at 2.24 Å) [LiO₄ tetrahedron]", "Mn": "6 O at 2.20 Å [MnO₆ octahedron, angles 82 to 98°]", "Sn": "6 O (4 at 2.07 and 2 at 2.13 Å) [SnO₆ octahedron, angles 84 to 96°]", "O1": "3 Sn at 2.13 Å and 1 Li at 2.24 Å", "O2": "1 Li at 2.05 Å, 2 Sn at 2.07 Å and 1 Mn at 2.20 Å"}, "shortest_distances_of_other_pairs_Å": {"Sn–Sn": 3.12, "Mn–Sn": 3.14, "Li–Li": 3.54, "Li–Sn": 3.59, "Li–Mn": 3.69}, "lowest_mixture_of_other_formulas": [{"formula": "Li2SnO3", "space_group": "C2/c", "share_of_atoms": 0.429, "formation_energy_eV_per_atom": -2.135}, {"formula": "SnO2", "space_group": "P4_2/mnm", "share_of_atoms": 0.321, "formation_energy_eV_per_atom": -1.968, "structure_is_from": "the Materials Project"}, {"formula": "Mn2SnO4", "space_group": "Imma", "share_of_atoms": 0.25, "formation_energy_eV_per_atom": -1.989, "structure_is_from": "the Materials Project"}], "energy_above_that_mixture_meV_per_atom": 28}, "structure": {"cell": {"a": 6.242, "c": 15.41}, "sites": [["Li", "6c", 0, 0, 0.3853], ["Mn", "3a", 0, 0, 0], ["Sn", "9d", 0.5, 0, 0.5], ["O", "6c", 0, 0, 0.24], ["O", "18h", 0.1533, 0.8467, 0.0935]], "relaxed_in": "r²SCAN+U (U = 1.7 eV on Mn)", "before_relaxation": {"source": "a calculated one, made by putting other elements into a structure from the Materials Project or the Crystallography Open Database and relaxing it with the learned potential PET-OMat", "space_group": "R-3m", "cell": {"a": 6.318, "c": 15.662}, "sites": [["Li", "6c", 0, 0, 0.3887], ["Mn", "3a", 0, 0, 0], ["Sn", "9d", 0.5, 0, 0.5], ["O", "6c", 0, 0, 0.2402], ["O", "18h", 0.1537, 0.8463, 0.0933]]}}, "notes_on_the_results": {"notes": ["Through its 4 O, Li shares corners with 3 Mn and 9 Sn. Through its 6 O, Mn shares edges with 6 Sn, and corners with 6 Li. Through its 6 O, Sn shares edges with 2 Mn and 4 Sn, and corners with 6 Li.", "Occupations of the d shells' natural orbitals, out of 1 for each spin, with U = 1.7 eV on Mn: Mn, majority 1.00 × 2, 0.99 × 3 and minority 0.10 × 2, 0.03, 0.02 × 2."]}, "run_times": {"relaxation_and_ground_state": ["The learned potential PET-OMat, first guess at the structure, which DFT may not use (14 atoms): 9 s on 4 vCPUs (AMD EPYC).", "r²SCAN+U single point, 4 runs (spin-polarised): from 8 s (28 atoms, 32 k-points, light settings) to 22 s (14 atoms, 6×6×6 k-mesh) on 4 vCPUs (AMD EPYC), summing to 51 s.", "r²SCAN+U single point, 3 runs (28 atoms, spin-polarised): from 6 s (32 k-points, light settings) to 11 s (108 k-points) on 16 vCPUs (AMD EPYC), summing to 25 s.", "r²SCAN+U relaxation (14 atoms, 5×5×5 k-mesh, spin-polarised, 6 steps): 12 s on 16 vCPUs (AMD EPYC).", "r²SCAN+U single point with band energies, 3 runs (28 atoms, spin-polarised): from 7 s (25 k-points, bands at 8 k-points) to 17 s (108 k-points, bands at 19 k-points) on 16 vCPUs (AMD EPYC), summing to 39 s.", "r²SCAN+U+SOC single point with band energies (28 atoms, 25 k-points, bands at 8 k-points): 20 s on 16 vCPUs (AMD EPYC).", "Together these used 30 vCPU-minutes."]}}